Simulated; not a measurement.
{"material": "I4₁/amd YSi₂(101) on Pnma TiSi(110)", "family": "joints between two conductors", "design": {"substrate": "TiSi", "film": "YSi2", "fit": 1}, "method": "One abrupt interface between two stoichiometric slabs in vacuum, at 0 K, with the film strained to the substrate. Indices are on the axes of each space group's standard setting. Each crystal was relaxed beforehand in r²SCAN+rVV10 in VASP. The learned potential PET-MAD ranked its faces and endings, and with D3 chose the arrangement, and but for magnetic metals and some other magnets set the film's thinning and inner displacements and each slab's far face, which DFT holds as they are. r²SCAN+rVV10 in our DFT code (PAW, 480 eV, dipole correction) relaxed up to 6 Å on each side of the interface, and the same atoms of each slab alone, for up to three pairs of endings. The values are those of the pair with the highest work of separation less the cost of its two cuts, which is the potential's less what the bare slabs gain in DFT.", "check_against_measurements": {"summary": "The works were compared with published values for 30 pairs. The 6 pairs of solid elements, whose values rest on estimated surface energies, were 0.27 J/m² off (root mean square), but the 24 of a metal on a carbide, nitride or boride, mostly measured as liquid drops and then raised by 28% (the median by which the solid metals' calculated surface energies exceed their liquids' measured surface tensions), were 1.3 J/m² too high on average, and their differences hardly beat predicting none (1.15 against 1.26 J/m²). The work functions of 41 faces, nearly all of elements, were 0.31 eV off, and 0.11 eV too low on average. Works between other compounds, and the distance, are unchecked. About a fifth of the library was added after this comparison: most of its magnets, ordered alloys and semimetals, every crystal of over 24 atoms, and those with Pr, Nd or a noble gas.", "properties": {"work of separation": {"bar": "missed, with an error in a change of 1.18 J/m², against a bar of 0.45 and 1.44 for predicting no change", "least_change_taken_as_resolved": "1.45 J/m²"}, "contact potential": {"bar": "missed, with an error in a change of 0.41 eV, against a bar of 0.30 and 0.82 for predicting no change", "least_change_taken_as_resolved": "0.45 eV"}}}, "warnings": ["Nothing tests how far the two crystals would react in time, or whether this interface could be grown. Other faces, endings or oxygen contents can give very different values."], "caution": "Some of these results are doubtful; see the notes after them.", "substrate": {"formula": "TiSi", "space_group": "Pnma", "lattice_lengths_A": [6.5, 3.627, 4.988], "face": "(110)", "cells_in_the_ending": 1, "outer_planes_before_relaxing": "Si, Ti at 0.4 Å, Ti at 0.9 Å, Si₂ at 1.4 Å (the cut goes through a plane of Si₂, and leaves it partly filled, with Si)", "on_the_relaxed_bare_face": "each element's outermost atom lies at a depth of 0.0 Å for Si and 0.6 Å for Ti", "bare_work_function_eV": 4.37}, "film": {"formula": "YSi2", "space_group": "I4_1/amd", "lattice_lengths_A": [3.953, 3.953, 14.593], "face": "(101)", "cells_in_the_ending": 1, "outer_planes_before_relaxing": "Si, Y at 0.6 Å, Y at 1.6 Å, Si at 2.2 Å", "on_the_relaxed_bare_face": "each element's outermost atom lies at a depth of 0.0 Å for Si and 0.7 Å for Y", "note": "The lattice lengths are the unstrained crystal's, and the bare levels the strained film's.", "bare_work_function_eV": 3.65}, "fit": "5 cells of YSi₂(101) on 4 of TiSi(110), with [15-1] along [1-12], in 148.5 Å² and 248 atoms; the film is strained by +1.0% and −1.5% in the plane and +0.4% along its normal", "values": {"work_of_separation_J_per_m2": 2.34, "shortest_distance_across_A": 2.37, "contact_potential_eV": -0.72}, "standard_errors": {"work_of_separation_J_per_m2": 0.02, "contact_potential_eV": 0.27, "shortest_distance_across_A": 0.04}, "definitions": {"work_of_separation_J_per_m2": "The energy to part the interface into two relaxed slabs, with the film still strained.", "shortest_distance_across_A": "The shortest distance between an atom of the substrate and one of the film.", "contact_potential_eV": "The film's work function less the substrate's, on the bare faces that join.", "standard_errors": "Rough allowances for tied endings, a field in a slab, charge in r²SCAN's bands or a semimetal's gap on the k-mesh. They aren't statistical, and leave out the method's own error."}, "search": ["the learned potential PET-MAD, with D3's dispersion, relaxed 96 placings of 6 pairs of endings, and has a work of separation of 2.61 J/m² for this one", "TiSi ends, before relaxing and in one cell of its face, in Si, Ti at 0.4 Å, Ti at 0.9 Å, Si₂ at 1.4 Å (the cut goes through a plane of Si₂, and leaves it partly filled, with Si)", "YSi₂ ends, before relaxing and in one cell of its face, in Si, Y at 0.6 Å, Y at 1.6 Å, Si at 2.2 Å"], "other_endings": ["in the same DFT with TiSi ending in Ti, Si₂ at 0.6 Å, Ti at 1.1 Å, Ti at 1.6 Å and YSi₂ ending in Y, Si at 0.6 Å, Si at 1.3 Å, Si at 1.6 Å, which ranks 0.05 J/m² behind: contact potential −1.27 eV and work of separation 2.30 J/m², with a bare work function of 4.11 eV for TiSi, a bare work function of 2.84 eV for YSi₂ and Si–Si nearest across (its joined cell's furthest atom, of Si, moved 2.12 Å; less sure, for a rearranged joined cell)", "in the same DFT with YSi₂ ending in Si, Si at 0.3 Å, Si at 1.0 Å, Y at 1.6 Å, which ranks 0.15 J/m² behind: contact potential +0.37 eV and work of separation 2.20 J/m², with a bare work function of 4.74 eV for YSi₂ and Si–Si nearest across (its joined cell's furthest atom, of Si, moved 0.54 Å)", "another pair of endings ties with the first, in this ranking or in the potential's alone, so its values could have come first"], "bonding": "shortest distance across 2.37 Å (Si–Si, the film's atom first); contacts within 1.17 times their covalent radii and 0.7 Å of both atoms' shortest: Si–Si 2.7 per nm² at 2.37–2.48 Å, Si–Ti 9.4 per nm² at 2.54–3.03 Å, Y–Si 8.8 per nm² at 2.86–3.43 Å, Y–Ti 2.7 per nm² at 3.00–3.20 Å", "structure": {"cell_A": [[9.976, 7.443, 0.0], [-9.976, 7.443, 0.0], [0.0, 0.0, 40.96]], "symbols": "Si Ti Ti Si Si Ti Ti Si Si Ti Ti Si Si Ti Ti Si Si Ti Ti Si Si Ti Ti Si Si Ti Ti Si Si Ti Ti Si Si Ti Ti Si Si Ti Ti Si Si Ti Ti Si Si Ti Ti Si Si Ti Ti Si Si Ti Ti Si Si Ti Ti Si Si Ti Ti Si Si Ti Ti Si Si Ti Ti Si Si Ti Ti Si Si Ti Ti Si Si Ti Ti Si Si Ti Ti Si Si Ti Ti Si Si Ti Ti Si Si Ti Ti Si Si Ti Ti Si Si Ti Ti Si Si Ti Ti Si Si Ti Ti Si Si Ti Ti Si Si Ti Ti Si Si Ti Ti Si Si Si Si Y Y Si Si Si Si Y Y Si Si Si Si Y Y Si Si Si Si Y Y Si Si Si Si Y Y Si Si Si Si Y Y Si Si Si Si Y Y Si Si Si Si Y Y Si Si Si Si Y Y Si Si Si Si Y Y Si Si Si Si Y Y Si Si Si Si Y Y Si Si Si Si Y Y Si Si Si Si Y Y Si Si Si Si Y Y Si Si Si Si Y Y Si Si Si Si Y Y Si Si Si Si Y Y Si Si Si Si Y Y Si Si Si Si Y Y Si", "substrate_atoms": 128, "positions_from_the_learned_potential_A": [[-3.15, 8.05, 6.51], [9.34, 7.46, 7.12], [-4.39, 10.19, 7.62], [-1.85, 9.59, 7.71], [5.62, 5.26, 7.98], [-1.9, 11.95, 8.64], [6.84, 7.36, 9.03], [-0.72, 14.04, 9.45], [-3.17, 9.81, 9.76], [-0.63, 9.07, 10.13], [5.63, 4.51, 10.57], [-1.76, 11.19, 11.04], [5.71, 6.96, 11.31], [8.12, 6.2, 11.73], [-3.13, 9.07, 12.18], [-0.72, 8.32, 12.6], [-3.22, 11.54, 12.87], [-0.64, 10.8, 13.29], [5.63, 6.22, 13.75], [-1.77, 12.91, 14.17], [-4.25, 8.67, 14.44], [-1.85, 7.91, 14.88], [-3.13, 10.8, 15.36], [-0.7, 10.05, 15.7], [6.77, 5.84, 16.03], [-0.64, 12.5, 16.44], [-4.33, 7.92, 16.86], [8.24, 7.17, 17.39], [-4.31, 10.29, 17.83], [-1.82, 9.57, 17.87], [-3.09, 12.53, 18.4], [-0.72, 11.74, 18.98], [-8.14, 8.05, 6.51], [4.35, 7.46, 7.12], [0.6, 2.75, 7.62], [-6.84, 9.59, 7.71], [0.63, 5.26, 7.98], [3.09, 4.51, 8.64], [1.85, 7.36, 9.03], [4.27, 6.59, 9.45], [1.82, 2.37, 9.76], [-5.62, 9.07, 10.13], [0.65, 4.51, 10.57], [3.23, 3.75, 11.04], [0.73, 6.96, 11.31], [3.13, 6.2, 11.73], [1.85, 1.63, 12.18], [-5.71, 8.32, 12.6], [1.77, 4.1, 12.87], [4.35, 3.35, 13.29], [0.64, 6.22, 13.75], [3.22, 5.46, 14.17], [0.72, 1.22, 14.46], [-6.84, 7.93, 14.87], [1.85, 3.35, 15.36], [-5.66, 10.05, 15.73], [1.77, 5.84, 16.01], [4.38, 5.04, 16.42], [0.67, 0.52, 16.94], [3.3, 7.1, 17.4], [0.54, 2.95, 17.74], [-6.96, 9.68, 17.82], [1.88, 5.0, 18.36], [4.36, 4.48, 18.95], [1.84, 8.05, 6.51], [-5.63, 7.46, 7.12], [0.6, 10.19, 7.62], [3.13, 9.59, 7.71], [0.63, 12.7, 7.98], [3.09, 11.95, 8.64], [-8.12, 7.36, 9.03], [-5.71, 6.59, 9.45], [1.82, 9.81, 9.76], [4.36, 9.07, 10.13], [0.65, 11.95, 10.57], [3.23, 11.19, 11.04], [-9.25, 6.96, 11.31], [-6.85, 6.2, 11.73], [1.85, 9.07, 12.18], [4.27, 8.32, 12.6], [1.77, 11.54, 12.87], [4.35, 10.8, 13.29], [0.63, 13.66, 13.74], [-6.77, 5.48, 14.16], [0.73, 8.66, 14.46], [3.14, 7.9, 14.88], [1.85, 10.81, 15.31], [4.26, 10.04, 15.71], [1.77, 13.31, 16.0], [-5.66, 5.06, 16.41], [0.63, 7.95, 16.95], [-6.74, 7.17, 17.41], [0.7, 10.43, 17.61], [3.07, 9.58, 17.86], [1.78, 12.61, 18.39], [4.12, 11.81, 18.91], [6.82, 8.05, 6.51], [-0.64, 7.46, 7.12], [5.59, 10.19, 7.62], [-1.85, 2.14, 7.71], [-4.36, 5.26, 7.98], [-1.9, 4.51, 8.64], [-3.14, 7.36, 9.03], [-0.72, 6.59, 9.45], [-3.17, 2.37, 9.76], [-0.63, 1.62, 10.13], [-4.34, 4.51, 10.57], [-1.76, 3.75, 11.04], [-4.26, 6.96, 11.31], [-1.86, 6.2, 11.73], [6.84, 9.07, 12.18], [-0.72, 0.88, 12.6], [-3.22, 4.1, 12.87], [-0.64, 3.35, 13.29], [-4.36, 6.22, 13.73], [-1.77, 5.47, 14.16], [5.71, 8.66, 14.45], [8.12, 7.92, 14.87], [-3.15, 3.35, 15.33], [-0.72, 2.6, 15.73], [-3.24, 5.81, 15.98], [-0.64, 5.04, 16.4], [5.67, 7.97, 16.92], [-1.79, 7.08, 17.36], [5.57, 10.41, 17.65], [-2.0, 2.26, 17.86], [-3.25, 5.1, 18.37], [-0.71, 4.69, 18.97], [-2.53, 8.27, 34.45], [-0.53, 7.09, 34.1], [-2.53, 12.22, 33.58], [-0.53, 10.03, 32.91], [-2.53, 6.52, 31.86], [-2.53, 11.75, 31.29], [-2.52, 9.48, 30.64], [-0.53, 8.29, 30.33], [7.45, 6.01, 29.68], [-0.53, 11.15, 29.04], [-2.52, 7.68, 28.09], [-2.53, 12.79, 27.45], [-2.52, 10.52, 26.81], [-0.53, 9.33, 26.49], [-0.53, 7.06, 25.85], [-0.52, 12.22, 25.25], [-2.54, 8.71, 24.26], [-0.56, 6.46, 23.6], [-2.56, 11.66, 23.09], [-0.53, 10.49, 22.8], [-0.56, 8.23, 22.0], [-0.51, 13.34, 21.37], [-2.56, 10.05, 20.71], [-0.74, 7.75, 19.61], [1.46, 8.27, 34.45], [3.46, 7.09, 34.1], [1.46, 12.22, 33.58], [3.46, 10.03, 32.91], [1.46, 6.52, 31.86], [1.46, 11.75, 31.29], [1.47, 9.48, 30.64], [3.46, 8.29, 30.33], [1.47, 13.46, 29.68], [3.46, 11.15, 29.04], [1.47, 7.68, 28.09], [1.46, 12.79, 27.45], [1.47, 10.52, 26.81], [3.46, 9.33, 26.49], [3.46, 7.06, 25.85], [3.48, 12.19, 25.23], [1.46, 8.72, 24.24], [3.43, 6.62, 23.47], [1.57, 11.58, 22.99], [3.47, 10.17, 22.59], [3.33, 8.04, 21.27], [-6.48, 5.83, 21.38], [1.24, 10.03, 20.48], [1.91, 7.49, 19.24], [5.45, 8.27, 34.45], [7.45, 7.09, 34.1], [-4.52, 4.78, 33.58], [-2.53, 2.59, 32.91], [5.45, 6.52, 31.86], [-4.52, 4.31, 31.29], [5.46, 9.48, 30.64], [7.45, 8.29, 30.33], [-4.52, 6.01, 29.68], [-2.53, 3.71, 29.04], [5.46, 7.68, 28.09], [-4.52, 5.35, 27.45], [5.46, 10.52, 26.81], [-2.52, 1.89, 26.49], [7.45, 7.06, 25.85], [-2.54, 4.74, 25.23], [5.46, 8.74, 24.29], [7.46, 6.48, 23.6], [-4.56, 4.12, 22.97], [-2.52, 2.93, 22.67], [7.46, 8.11, 21.92], [-2.41, 5.83, 21.44], [5.53, 9.81, 20.48], [7.23, 7.58, 19.5], [-6.52, 8.27, 34.45], [-4.52, 7.09, 34.1], [3.46, 4.78, 33.58], [-4.52, 10.03, 32.91], [-6.52, 6.52, 31.86], [3.46, 4.31, 31.29], [-6.51, 9.48, 30.64], [-4.52, 8.29, 30.33], [3.46, 6.01, 29.68], [-4.52, 11.15, 29.04], [-6.51, 7.68, 28.09], [3.46, 5.35, 27.45], [3.46, 3.07, 26.81], [-4.52, 9.33, 26.49], [-4.52, 7.06, 25.85], [5.44, 4.8, 25.27], [-6.52, 8.71, 24.3], [-4.5, 6.46, 23.55], [3.44, 4.25, 23.08], [-4.55, 10.39, 22.81], [-4.45, 8.07, 21.79], [5.42, 5.9, 21.4], [-6.48, 9.86, 20.77], [-3.29, 7.58, 19.26], [-0.53, 0.83, 34.45], [-8.51, 7.09, 34.1], [-0.53, 4.78, 33.58], [1.46, 2.59, 32.91], [-0.53, 13.96, 31.86], [-0.53, 4.31, 31.29], [-0.53, 2.03, 30.64], [-8.51, 8.29, 30.33], [-0.53, 6.01, 29.68], [1.47, 3.71, 29.04], [9.45, 7.68, 28.09], [-0.53, 5.35, 27.45], [-0.53, 3.07, 26.81], [1.47, 1.89, 26.49], [-8.51, 7.06, 25.85], [1.46, 4.79, 25.25], [-0.53, 1.26, 24.28], [-8.49, 6.41, 23.6], [-0.54, 4.11, 23.06], [1.46, 2.93, 22.77], [-8.45, 8.07, 21.96], [1.31, 5.8, 21.48], [-0.38, 2.24, 20.53], [-8.04, 7.63, 19.42]], "relaxed_positions_A": [[-3.15, 8.05, 6.51], [9.34, 7.46, 7.12], [-4.39, 10.19, 7.62], [-1.85, 9.59, 7.71], [5.62, 5.26, 7.98], [-1.9, 11.95, 8.64], [6.84, 7.36, 9.03], [-0.72, 14.04, 9.45], [-3.17, 9.81, 9.76], [-0.63, 9.07, 10.13], [5.63, 4.51, 10.57], [-1.76, 11.19, 11.04], [5.71, 6.96, 11.31], [8.12, 6.2, 11.73], [-3.13, 9.07, 12.18], [-0.72, 8.32, 12.6], [-3.22, 11.54, 12.87], [-0.64, 10.8, 13.29], [5.63, 6.23, 13.77], [-1.77, 12.91, 14.2], [-4.26, 8.71, 14.46], [-1.85, 7.94, 14.88], [-3.12, 10.84, 15.38], [-0.69, 10.08, 15.73], [6.78, 5.88, 16.07], [-0.63, 12.53, 16.49], [-4.29, 7.98, 16.91], [8.27, 7.2, 17.44], [-4.29, 10.36, 17.85], [-1.81, 9.63, 17.91], [-3.09, 12.58, 18.46], [-0.72, 11.79, 19.02], [-8.14, 8.05, 6.51], [4.35, 7.46, 7.12], [0.6, 2.75, 7.62], [-6.84, 9.59, 7.71], [0.63, 5.26, 7.98], [3.09, 4.51, 8.64], [1.85, 7.36, 9.03], [4.27, 6.59, 9.45], [1.82, 2.37, 9.76], [-5.62, 9.07, 10.13], [0.65, 4.51, 10.57], [3.23, 3.75, 11.04], [0.73, 6.96, 11.31], [3.13, 6.2, 11.73], [1.85, 1.63, 12.18], [-5.71, 8.32, 12.6], [1.77, 4.1, 12.87], [4.35, 3.35, 13.29], [0.64, 6.24, 13.75], [3.23, 5.46, 14.18], [0.72, 1.25, 14.46], [-6.84, 7.95, 14.9], [1.86, 3.38, 15.38], [-5.66, 10.08, 15.77], [1.78, 5.87, 16.0], [4.37, 5.08, 16.47], [0.68, 0.55, 16.94], [3.28, 7.14, 17.41], [0.55, 2.96, 17.79], [-6.96, 9.7, 17.88], [1.85, 5.03, 18.33], [4.35, 4.5, 19.0], [1.84, 8.05, 6.51], [-5.63, 7.46, 7.12], [0.6, 10.19, 7.62], [3.13, 9.59, 7.71], [0.63, 12.7, 7.98], [3.09, 11.95, 8.64], [-8.12, 7.36, 9.03], [-5.71, 6.59, 9.45], [1.82, 9.81, 9.76], [4.36, 9.07, 10.13], [0.65, 11.95, 10.57], [3.23, 11.19, 11.04], [-9.25, 6.96, 11.31], [-6.85, 6.2, 11.73], [1.85, 9.07, 12.18], [4.27, 8.32, 12.6], [1.77, 11.54, 12.87], [4.35, 10.8, 13.29], [0.64, 13.68, 13.76], [-6.76, 5.48, 14.18], [0.73, 8.71, 14.43], [3.13, 7.93, 14.87], [1.86, 10.84, 15.34], [4.25, 10.06, 15.76], [1.79, 13.34, 16.04], [-5.64, 5.1, 16.45], [0.65, 8.01, 16.86], [-6.7, 7.2, 17.48], [0.72, 10.46, 17.65], [3.1, 9.6, 17.98], [1.77, 12.66, 18.44], [4.14, 11.9, 18.95], [6.82, 8.05, 6.51], [-0.64, 7.46, 7.12], [5.59, 10.19, 7.62], [-1.85, 2.14, 7.71], [-4.36, 5.26, 7.98], [-1.9, 4.51, 8.64], [-3.14, 7.36, 9.03], [-0.72, 6.59, 9.45], [-3.17, 2.37, 9.76], [-0.63, 1.62, 10.13], [-4.34, 4.51, 10.57], [-1.76, 3.75, 11.04], [-4.26, 6.96, 11.31], [-1.86, 6.2, 11.73], [6.84, 9.07, 12.18], [-0.72, 0.88, 12.6], [-3.22, 4.1, 12.87], [-0.64, 3.35, 13.29], [-4.35, 6.23, 13.75], [-1.77, 5.47, 14.17], [5.7, 8.7, 14.46], [8.11, 7.94, 14.88], [-3.14, 3.38, 15.36], [-0.71, 2.62, 15.76], [-3.23, 5.86, 15.99], [-0.64, 5.08, 16.43], [5.68, 8.01, 16.96], [-1.75, 7.13, 17.4], [5.59, 10.47, 17.68], [-2.0, 2.27, 17.9], [-3.24, 5.15, 18.37], [-0.77, 4.64, 18.97], [-2.51, 8.33, 34.54], [-0.52, 7.15, 34.19], [-2.51, 12.28, 33.67], [-0.52, 10.09, 33.0], [-2.51, 6.57, 31.95], [-2.51, 11.81, 31.38], [-2.51, 9.53, 30.73], [-0.51, 8.35, 30.42], [7.47, 6.07, 29.77], [-0.51, 11.21, 29.13], [-2.51, 7.74, 28.18], [-2.51, 12.85, 27.54], [-2.51, 10.57, 26.9], [-0.51, 9.39, 26.58], [-0.51, 7.11, 25.94], [-0.51, 12.31, 25.34], [-2.51, 8.84, 24.39], [-0.54, 6.53, 23.69], [-2.53, 11.77, 23.12], [-0.45, 10.66, 22.85], [-0.55, 8.33, 22.13], [-0.48, 13.42, 21.44], [-2.55, 10.09, 20.78], [-0.78, 7.86, 19.77], [1.48, 8.33, 34.54], [3.47, 7.15, 34.19], [1.48, 12.28, 33.67], [3.47, 10.09, 33.0], [1.48, 6.57, 31.95], [1.48, 11.81, 31.38], [1.48, 9.53, 30.73], [3.48, 8.35, 30.42], [1.48, 13.51, 29.77], [3.48, 11.21, 29.13], [1.48, 7.74, 28.18], [1.48, 12.85, 27.54], [1.48, 10.57, 26.9], [3.48, 9.39, 26.58], [3.48, 7.11, 25.94], [3.49, 12.27, 25.33], [1.42, 8.83, 24.4], [3.46, 6.81, 23.53], [1.83, 11.51, 22.99], [3.44, 9.52, 22.43], [3.48, 8.09, 20.43], [-6.41, 5.94, 21.45], [1.21, 10.02, 20.53], [1.62, 7.44, 19.14], [5.47, 8.33, 34.54], [7.46, 7.15, 34.19], [-4.51, 4.83, 33.67], [-2.51, 2.65, 33.0], [5.47, 6.57, 31.95], [-4.51, 4.37, 31.38], [5.47, 9.53, 30.73], [7.47, 8.35, 30.42], [-4.5, 6.07, 29.77], [-2.51, 3.76, 29.13], [5.47, 7.74, 28.18], [-4.51, 5.4, 27.54], [5.47, 10.57, 26.9], [-2.51, 1.95, 26.58], [7.47, 7.11, 25.94], [-2.51, 4.81, 25.31], [5.5, 8.81, 24.39], [7.46, 6.58, 23.67], [-4.74, 4.04, 23.01], [-2.53, 3.03, 22.73], [7.49, 8.19, 21.97], [-2.38, 5.91, 21.52], [5.62, 9.93, 20.49], [7.25, 7.64, 19.52], [-6.5, 8.33, 34.54], [-4.51, 7.15, 34.19], [3.47, 4.83, 33.67], [-4.51, 10.09, 33.0], [-6.5, 6.57, 31.95], [3.47, 4.37, 31.38], [-6.5, 9.53, 30.73], [-4.5, 8.35, 30.42], [3.48, 6.07, 29.77], [-4.5, 11.21, 29.13], [-6.5, 7.74, 28.18], [3.47, 5.4, 27.54], [3.48, 3.13, 26.9], [-4.5, 9.39, 26.58], [-4.5, 7.11, 25.94], [5.47, 4.86, 25.34], [-6.49, 8.75, 24.38], [-4.45, 6.44, 23.65], [3.46, 4.37, 23.15], [-4.53, 10.5, 22.88], [-4.43, 8.14, 22.0], [5.42, 6.01, 21.47], [-6.44, 9.88, 20.85], [-3.27, 7.58, 19.3], [-0.52, 0.89, 34.54], [-8.5, 7.15, 34.19], [-0.52, 4.83, 33.67], [1.48, 2.65, 33.0], [-0.52, 14.02, 31.95], [-0.52, 4.37, 31.38], [-0.51, 2.09, 30.73], [-8.49, 8.35, 30.42], [-0.51, 6.07, 29.77], [1.48, 3.76, 29.13], [9.46, 7.74, 28.18], [-0.52, 5.4, 27.54], [-0.51, 3.13, 26.9], [1.48, 1.95, 26.58], [-8.49, 7.11, 25.94], [1.47, 4.84, 25.33], [-0.51, 1.35, 24.37], [-8.5, 6.42, 23.67], [-0.51, 4.2, 23.08], [1.51, 3.02, 22.8], [-8.42, 8.12, 22.05], [1.39, 5.98, 21.55], [-0.35, 2.3, 20.62], [-8.07, 7.67, 19.45]], "largest_force_eV_per_A": 0.058}, "notes_on_the_results": {"warnings": ["The joined cell has rearranged, moving an atom of Si in YSi₂ by 2.0 Å, and another search could end elsewhere."]}, "run_times": ["structure search with the learned potential PET-MAD and D3 (248 atoms): 594 s on 16 vCPUs (AMD EPYC).", "r²SCAN+rVV10 relaxation of a slab in our DFT code, 8 runs (120 to 248 atoms): 82 to 1,025 s each on 16 vCPUs (AMD EPYC, Intel Xeon).", "r²SCAN+rVV10 single point of a slab in our DFT code, 3 runs (248 atoms): 306 to 361 s each on 60 vCPUs (AMD EPYC).", "r²SCAN+rVV10 single point of a slab in our DFT code, 5 runs (120 to 128 atoms): 78 to 316 s each on 16 vCPUs (AMD EPYC, Intel Xeon)."]}